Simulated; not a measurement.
{"formula": "Y2FeSn4", "space_group": "Amm2", "property": "magnetic ground state among collinear orders", "method": {"name": "r²SCAN", "program": "dft", "known_error": "On metals of V to Ni other than oxides and halides in our tests, it told rightly whether a magnet has a net moment or is an antiferromagnet in 82 of 96, made strong magnets' net moments 14% too large on average, and gave moments to 13 of 22 that have no magnetic order. Its competing phases and elements may have used any of our builds. Put on one zero, their energies agreed within 0.13 meV per atom in nine of ten, but about one magnetic run in fifty ended in another state."}, "notes": ["The moments are spins alone, and a site's is that within a sphere whose radius is about 0.4 of its atom's shortest bond.", "The values with spin–orbit coupling rest on a further run, with no atom moved and the spins started along c. All the others leave it out.", "r²SCAN puts the magnetic metals Cr, Fe and Co too low in energy beside many of their compounds, so one that has been made can seem unstable, most of all where that element is among its competing phases.", "Plain r²SCAN's moments in the antiferromagnetic metals that we tested were about right where the measured ones are large, but 1 to 2 μB too high where those are about 2 μB or less. Plain r²SCAN also gives moments, small or large, to many metals that have no magnetic order."], "caution": "Some of these results are doubtful; see the notes after them.", "structure": {"cell": {"a": 4.497, "b": 4.501, "c": 16.914}, "sites": [["Y", "2a", 0, 0, 0], ["Y", "2b", 0.5, 0, 0.2088], ["Fe", "2a", 0, 0, 0.7973], ["Sn", "2a", 0, 0, 0.3649], ["Sn", "2a", 0, 0, 0.6499], ["Sn", "2b", 0.5, 0, 0.5358], ["Sn", "2b", 0.5, 0, 0.8623]], "relaxed_in": "r²SCAN", "starting_structure": "a guess, made by putting other elements into a known structure and scaling its cell"}, "values": {"magnetic_order": "antiferromagnetic", "kind_of_order_is_decided_in_this_method": true, "net_moment_μB_per_formula_unit": 0.0, "site_moments_μB": {"Fe": [2.33, -2.33]}, "with_spin_orbit": {"sizes_of_spin_moments_μB": {"Fe": 2.33}}, "without_it_on_the_same_k_points": {"sizes_of_spin_moments_μB": {"Fe": 2.33}}, "list_of_orders": [{"order": "the ground state's order (spins opposed in half of the Fe–Fe pairs at 4.53 Å and half at 8.67 Å)", "energy_meV_per_magnetic_atom": -33}, {"order": "spins opposed in half of the Fe–Fe pairs at 4.53 Å and all at 8.67 Å", "energy_meV_per_magnetic_atom": -15.0}, {"order": "spins opposed in half of the Fe–Fe pairs at 4.53 Å and none at 8.67 Å", "energy_meV_per_magnetic_atom": -1.8}, {"order": "spins opposed in none of the Fe–Fe pairs at 4.53 Å and all at 8.67 Å", "energy_meV_per_magnetic_atom": -0.4}, {"order": "parallel spins", "energy_meV_per_magnetic_atom": 0}, {"order": "spins opposed in all of the Fe–Fe pairs at 4.53 Å and half at 8.67 Å", "energy_meV_per_magnetic_atom": 54}]}, "ground_state": {"method": "r²SCAN", "program": "dft", "energy_above_hull_meV_per_atom": 116}, "notes_on_the_results": {"notes": ["By their coarse meshes of k-points, the list's energies can be several meV off.", "Spins are opposed in half of the Fe–Fe pairs at 4.50 Å and in all at 6.36 Å. The spins form alternating (011) layers, 4.3 Å apart.", "This is the lowest state found from 11 collinear starts. The list's distances and energies, per Fe, are from rougher runs with fewer k-points, on the structure relaxed from parallel spins. With the two compared states relaxed and with the full k-points, this state lies 42 meV per Fe below parallel spins. The list leaves out the state without moments, which lies at +403.", "In its magnetic order, a distortion shifts atoms by up to 0.03 Å, which is averaged out in the structure that is given."]}}